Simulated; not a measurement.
{"formula": "Ba2YCu3O7", "space_group": "Pmmm", "property": "the optical frequencies, with the atoms that move in each", "method": {"name": "lattice dynamics at Γ, starting from the crystal as relaxed in r²SCAN+D4", "program": "our DFT code", "run_in": "r²SCAN+D4", "as_run": ["Our DFT code calculated the vibrations at Γ from displacements in r²SCAN+D4, for the relaxed crystal, in its magnetic order."], "in_general": "The harmonic frequencies at the zone centre of the primitive cell are calculated in the ground state's own method and magnetic order, for a metal or an insulator. They leave out the longitudinal shift, anharmonicity and the rest of the zone, so they can't show that a crystal is stable. Against 15 or more crystals' measurements, r²SCAN's and HSE06's highest frequency was typically 2 or 3% off, more if soft. Our DFT code gives the force constants, or VASP the forces on displaced atoms, from which our own scripts take them. The scripts impose the crystal's symmetry and the acoustic sum rule, and find the modes.", "caveats": ["The ground state's runs didn't search the filling of the open d or f shell, so a state of lower energy, perhaps with a gap, may have been missed."]}, "notes": ["Our DFT code calculated the vibrations at Γ from displacements in r²SCAN+D4, for the relaxed crystal, in its magnetic order."], "values": {"lowest_optical_vibration_at_Γ_in_cm⁻¹": 64, "highest_vibration_at_Γ_without_the_longitudinal_shift_in_cm⁻¹": 584}, "structure": {"cell": {"a": 3.81, "b": 3.862, "c": 11.59}, "sites": [["Ba", "2q", 0, 0, 0.318], ["Y", "1a", 0, 0, 0], ["Cu", "1h", 0.5, 0.5, 0.5], ["Cu", "2t", 0.5, 0.5, 0.1457], ["O", "1d", 0.5, 0, 0.5], ["O", "2r", 0, 0.5, 0.1223], ["O", "2s", 0.5, 0, 0.1226], ["O", "2t", 0.5, 0.5, 0.3406]], "relaxed_in": "r²SCAN+D4", "starting_structure": "a measured one from the Crystallography Open Database"}, "notes_on_the_results": {"notes": ["Optical vibrations at Γ in cm⁻¹, each with the element that has the largest share of its kinetic energy: 64 (82% Ba), 79 (31% Y), 79 (85% Ba), 80 (31% Y), 113 (88% O), 114 (53% Cu), 120 (78% Ba), 138 (65% Cu), 140 (67% Cu), 147 (77% Cu), 150 (61% Cu), 150 (38% Cu), 156 (53% Cu), 178 (54% Y), 184 (54% Y), 190 (63% Y), 212 (99% O), 219 (92% O), 253 (83% O), 283 (80% O), 310 (98% O), 323 (81% O), 345 (82% O), 345 (100% O), 359 (84% O), 365 (78% O), 368 (85% O), 385 (88% O), 420 (99% O), 477 (91% O), 490 (99% O), 538 (90% O), 544 (90% O), 565 (72% O), 577 (87% O), 584 (88% O).", "Each element's frequency in cm⁻¹, if one of its atoms moved in every primitive cell, all in step, with the other atoms held, as a root mean square over sites and directions: Ba 105, Y 166, Cu 240 and O 382. That leaves out the forces between an atom and its own copies, the nearest 3.8 Å away, so an atom that moved alone could be far faster. The root mean square of all the frequencies at Γ, with the three acoustic ones as zero, is 310 cm⁻¹."]}, "run_times": {"this_calculation": ["Our DFT code, r²SCAN+D4 finite-difference Γ-point phonons with their ground state (26 atoms, 243 k-points, spin-polarised): 49 min on 16 vCPUs (AMD EPYC)."]}}